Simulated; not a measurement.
{"formula": "SrMgSi2", "space_group": "Pnma", "property": "phonon spectrum", "method": {"name": "harmonic phonons by finite displacements in r²SCAN", "program": "The DFT code for the forces and phonopy 4.13 for the interpolation, with our own scripts for the force constants and sums", "known_error": "In our tests on crystals that r²SCAN makes metals without moments, the entropy at 298 K was typically 2% from the measured one and at worst 13% too low (13 crystals), the highest optical frequency at Γ, without any longitudinal shift, typically 4% and at worst 14% (14), and the zone's boundary wasn't tested."}, "notes": ["The force constants are from frozen waves at 12 distinct wavevectors, on a superlattice that is at least 17 Å across.", "The k-mesh stands for a supercell 37 Å across, and not the 48 or more that we aim at in a metal, to keep within our limits on one calculation's memory and time.", "The electrons are smeared by 0.15 eV, which weakens any anomaly that comes from the Fermi surface.", "The sums over the modes are given whether or not the crystal survives to each temperature, and leave out anharmonicity, thermal expansion and the electrons' part.", "The k-points can move a metal's low modes far: in our tests a denser mesh raised one by half in one metal, and made a large imaginary one real in another.", "An instability that the Fermi surface causes between the calculated wavevectors could be missed, as could a weak one to a uniform strain.", "The Debye temperature is that of a Debye spectrum with the same mean frequency, and can lie far from the usual one, which rests on the sound waves.", "The dispersion's lines are in the reciprocal axes of the conventional cell, and run from Γ up to the wave that doubles the primitive cell. A point with * is interpolated, which is least sure for the lowest branches, and can make a real mode imaginary. Only the lowest and the highest modes are listed, and … stands for the rest.", "Wavevectors q are in the reciprocal axes of the conventional cell."], "values": {"has_imaginary_modes": false, "highest_frequency_cm-1": 435, "optical_frequencies_at_gamma_cm-1": [71, 73, 77, 79, 83, 85, 87, 88, 95, 99, 102, 104, 106, 108, 110, 110, 114, 117, 118, 119, 120, 121, 126, 131, 138, 141, 142, 143, 146, 152, 154, 154, 158, 163, 164, 166, 166, 166, 174, 175, 176, 177, 179, 183, 184, 184, 189, 193, 194, 195, 202, 204, 206, 207, 211, 213, 217, 217, 219, 227, 253, 255, 261, 266, 271, 276, 276, 278, 278, 279, 281, 287, 293, 294, 298, 300, 300, 303, 310, 316, 320, 323, 323, 332, 333, 372, 378, 381, 385, 419, 422, 434, 434], "frequencies_at_zone_boundary_cm-1": {"q = (1/2, 0, 0)": [42, 42, 43, 43, 68, 68, 86, 86, 89, 89, 92, 92, 93, 93, 103, 103, 104, 104, 110, 110, 116, 116, 120, 120, 126, 126, 139, 139, 143, 143, 144, 144, 152, 152, 153, 153, 165, 165, 166, 166, 173, 173, 176, 176, 177, 177, 183, 183, 185, 185, 197, 197, 198, 198, 204, 204, 212, 212, 216, 216, 221, 221, 231, 231, 261, 261, 269, 269, 277, 277, 278, 278, 278, 278, 291, 291, 295, 295, 303, 303, 305, 305, 318, 318, 322, 322, 332, 332, 375, 375, 383, 383, 420, 420, 434, 434], "q = (0, 0, 1/2)": [49, 49, 53, 53, 80, 80, 84, 84, 91, 91, 91, 91, 97, 97, 102, 102, 104, 104, 111, 111, 117, 117, 120, 120, 123, 123, 139, 139, 140, 140, 147, 147, 149, 149, 153, 153, 158, 158, 166, 166, 167, 167, 174, 174, 176, 176, 182, 182, 185, 185, 196, 196, 198, 198, 204, 204, 212, 212, 217, 217, 220, 220, 233, 233, 261, 261, 275, 275, 277, 277, 278, 278, 284, 284, 290, 290, 296, 296, 298, 298, 305, 305, 321, 321, 323, 323, 331, 331, 376, 376, 382, 382, 420, 420, 434, 434], "q = (1/2, 0, 1/2)": [62, 62, 63, 63, 66, 66, 71, 71, 89, 89, 98, 98, 99, 99, 102, 102, 106, 106, 106, 106, 114, 114, 118, 118, 127, 127, 133, 133, 142, 142, 148, 148, 150, 150, 152, 152, 159, 159, 166, 166, 170, 170, 176, 176, 177, 177, 182, 182, 188, 188, 188, 188, 194, 194, 208, 208, 211, 211, 217, 217, 217, 217, 237, 237, 260, 260, 274, 274, 274, 274, 278, 278, 289, 289, 289, 289, 295, 295, 296, 296, 305, 305, 321, 321, 322, 322, 330, 330, 379, 379, 380, 380, 420, 420, 435, 435], "q = (0, 1/2, 0)": [96, 96, 97, 97, 102, 102, 105, 105, 107, 107, 110, 110, 111, 111, 112, 112, 115, 115, 116, 116, 118, 118, 119, 119, 152, 152, 157, 157, 160, 160, 161, 161, 168, 168, 170, 170, 174, 174, 176, 176, 184, 184, 184, 184, 191, 191, 192, 192, 201, 201, 208, 208, 231, 231, 231, 231, 235, 235, 237, 237, 237, 237, 240, 240, 250, 250, 256, 256, 268, 268, 272, 272, 274, 274, 279, 279, 283, 283, 288, 288, 296, 296, 301, 301, 320, 320, 326, 326, 377, 377, 377, 377, 422, 422, 423, 423], "q = (1/2, 1/2, 0)": [97, 97, 97, 97, 103, 103, 103, 103, 108, 108, 108, 108, 111, 111, 111, 111, 115, 115, 115, 115, 119, 119, 119, 119, 153, 153, 153, 153, 162, 162, 162, 162, 167, 167, 167, 167, 178, 178, 178, 178, 184, 184, 184, 184, 191, 191, 191, 191, 204, 204, 204, 204, 229, 229, 229, 229, 236, 236, 236, 236, 239, 239, 239, 239, 253, 253, 253, 253, 270, 270, 270, 270, 279, 279, 279, 279, 282, 282, 282, 282, 299, 299, 299, 299, 323, 323, 323, 323, 377, 377, 377, 377, 422, 422, 422, 422], "q = (0, 1/2, 1/2)": [97, 97, 99, 99, 100, 100, 103, 103, 109, 109, 110, 110, 110, 110, 113, 113, 114, 114, 118, 118, 119, 119, 119, 119, 142, 142, 155, 155, 160, 160, 165, 165, 170, 170, 172, 172, 175, 175, 179, 179, 182, 182, 182, 182, 191, 191, 193, 193, 204, 204, 205, 205, 229, 229, 232, 232, 235, 235, 238, 238, 238, 238, 239, 239, 255, 255, 256, 256, 268, 268, 269, 269, 274, 274, 281, 281, 282, 282, 284, 284, 297, 297, 303, 303, 321, 321, 325, 325, 377, 377, 378, 378, 422, 422, 423, 423], "q = (1/2, 1/2, 1/2)": [99, 99, 99, 99, 103, 103, 103, 103, 108, 108, 108, 108, 112, 112, 112, 112, 115, 115, 115, 115, 119, 119, 119, 119, 149, 149, 149, 149, 162, 162, 162, 162, 170, 170, 170, 170, 177, 177, 177, 177, 183, 183, 183, 183, 192, 192, 192, 192, 204, 204, 204, 204, 230, 230, 230, 230, 237, 237, 237, 237, 239, 239, 239, 239, 253, 253, 253, 253, 270, 270, 270, 270, 278, 278, 278, 278, 282, 282, 282, 282, 301, 301, 301, 301, 323, 323, 323, 323, 377, 377, 377, 377, 422, 422, 422, 422]}, "dispersion_cm-1": {"(ζ, 0, 0)": {"ζ = 0": [0, 0, 0, 71, 73, 77, 79, 83, 85, 87, 88, 95, 99, 102, 104, 105, 108, "…", 385, 419, 422, 434, 434], "ζ = 1/4*": [22, 22, 36, 59, 62, 82, 84, 86, 86, 88, 89, 96, 97, 98, 102, 104, "…", 382, 384, 420, 421, 434, 434], "ζ = 1/2": [42, 42, 43, 43, 68, 68, 86, 86, 89, 89, 92, 92, 93, 93, 103, 103, 104, 104, 111, 111, 116, 116, 120, 120, 126, 126, 139, 139, 143, 143, "…", 332, 332, 375, 375, 383, 383, 421, 421, 434, 434]}, "(0, ζ, 0)": {"ζ = 0": [0, 0, 0, 71, 73, 77, 79, 83, 85, 87, 88, 95, 99, 102, 104, 105, 108, "…", 385, 419, 422, 434, 434], "ζ = 1/4": [63, 69, 83, 86, 88, 89, 97, 97, 97, 97, 98, 104, 104, 106, 106, "…", 382, 419, 420, 430, 430], "ζ = 1/2": [96, 96, 97, 97, 102, 102, 105, 105, 107, 107, 110, 110, 111, 111, 112, 112, 115, 115, 116, 116, 118, 118, 119, 119, 152, 152, 157, 157, 160, 160, "…", 326, 326, 377, 377, 377, 377, 422, 422, 423, 423]}, "(0, 0, ζ)": {"ζ = 0": [0, 0, 0, 71, 73, 77, 79, 83, 85, 87, 88, 95, 99, 102, 104, 105, 108, "…", 385, 419, 422, 434, 434], "ζ = 1/4*": [26, 28, 45, 68, 73, 77, 79, 80, 82, 92, 94, 97, 98, 101, 103, "…", 384, 420, 421, 434, 434], "ζ = 1/2": [49, 49, 53, 53, 80, 80, 84, 84, 91, 91, 91, 91, 97, 97, 102, 102, 103, 103, 111, 111, 117, 117, 120, 120, 123, 123, 139, 139, 140, 140, "…", 331, 331, 376, 376, 382, 382, 420, 420, 434, 434]}}, "density_of_states": {"bin_width_cm-1": 25, "percent_of_modes": [0, 0, 2, 8, 15, 4, 11, 12, 9, 5, 6, 10, 6, 2, 0, 4, 2, 2]}, "mean_frequency_cm-1": 209, "mean_frequency_by_element_cm-1": {"Sr": 113, "Mg": 226, "Si": 248}, "debye_temperature_of_the_mean_frequency_K": 400, "widest_gap_cm-1": 38, "branch_groups": [{"branches": 88, "range_cm-1": [0, 334], "kinetic_energy_percent": {"Si": 46, "Sr": 27, "Mg": 27}}, {"branches": 4, "range_cm-1": [372, 385], "kinetic_energy_percent": {"Si": 95}}, {"branches": 4, "range_cm-1": [419, 435], "kinetic_energy_percent": {"Si": 97}}], "zero_point_energy_meV_per_atom": 38.8, "vibrational_free_energy_meV_per_atom": {"50 K": 39, "100 K": 36, "200 K": 21, "298 K": -4, "600 K": -122, "1000 K": -337}, "vibrational_entropy_J_per_K_mol_atoms": {"50 K": 2.0, "100 K": 8.1, "200 K": 20.0, "298 K": 28.6, "600 K": 45.1, "1000 K": 57.7}, "isochoric_heat_capacity_J_per_K_mol_atoms": {"50 K": 5.0, "100 K": 13.1, "200 K": 20.4, "298 K": 22.7, "600 K": 24.3, "1000 K": 24.7}, "isochoric_specific_heat_at_298_K_J_per_g_K": 0.539, "mean_on_site_force_constant_N_per_m": {"Sr": 72, "Mg": 79, "Si": 115}, "rms_displacement_along_one_axis_at_298_K_Å": {"Sr": 0.091, "Mg": 0.095, "Si": 0.088}, "rms_displacement_along_one_axis_at_0_K_Å": {"Sr": 0.043, "Mg": 0.058, "Si": 0.053}, "rms_displacement_by_axis_at_298_K_Å": {"Sr": {"a": 0.088, "b": 0.093, "c": 0.092}, "Mg": {"a": 0.102, "b": 0.092, "c": 0.091}, "Si": {"a": 0.087, "b": 0.093, "c": 0.085}}}, "structure": {"cell": {"a": 14.397, "b": 4.439, "c": 11.397}, "sites": [["Sr", "4c", 0.0621, 0.25, 0.2403], ["Sr", "4c", 0.3045, 0.25, 0.478], ["Mg", "4c", 0.0596, 0.25, 0.5583], ["Mg", "4c", 0.3109, 0.25, 0.1817], ["Si", "4c", 0.0317, 0.25, 0.9714], ["Si", "4c", 0.1067, 0.25, 0.7889], ["Si", "4c", 0.2765, 0.25, 0.7759], ["Si", "4c", 0.3679, 0.25, 0.9534]], "relaxed_in": "r²SCAN", "starting_structure": "a calculated one from the Materials Project"}, "ground_state": {"method": "r²SCAN", "program": "dft", "energy_above_hull_meV_per_atom": 0, "magnetic_order": "none"}, "notes_on_the_results": {"notes": ["The zone's boundary is listed only where a wave doubles the cell. The softest mode there has 58% of its kinetic energy on Sr, 29% on Si and 13% on Mg, and moves the atoms mostly along c."]}, "run_times": {"this_property": ["r²SCAN single point, 179 runs: from 20 s (32 atoms, 64 k-points) to 7.5 min (128 atoms, 16 k-points) on 16 vCPUs, summing to 5.6 h.", "phonopy, phonon spectrum and thermal properties from given force constants (32 atoms): 3 s on 4 vCPUs (Intel Xeon).", "phonopy, phonon density of states from given force constants (32 atoms): 2 s on 4 vCPUs (Intel Xeon).", "phonopy, phonon dispersion from given force constants (32 atoms): 2 s on 4 vCPUs (Intel Xeon).", "Together these used 90 vCPU-hours."]}}